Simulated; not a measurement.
{"defect": "a dangling bond on As, backed by one Al, one Ga and one In", "passivant": "NH₂", "place": "1.1 Å into the In₀.₅Ga₀.₅As from interface 1, the upper As-terminated (001) face of In₀.₅Ga₀.₅As under Al₂O₃", "stack": "Al₂O₃ on As-terminated In₀.₅Ga₀.₅As(001)", "series": ["one dangling bond's passivants (at H106, a dangling bond on As, backed by one Al, one Ga and one In) in a stack of Al₂O₃ on As-terminated In₀.₅Ga₀.₅As(001), by the passivant", "NH₂ on the dangling bonds in a stack of Al₂O₃ on As-terminated In₀.₅Ga₀.₅As(001)"], "model": "The clean cell has 247 atoms and is 11.8 × 11.7 Å in the plane. It repeats 20 Å of In₀.₅Ga₀.₅As and 12 Å of amorphous Al₂O₃, with no vacuum. The cell is a periodic stack of 20 Å of In₀.₅Ga₀.₅As(001), at its own r²SCAN lattice in the plane, and 12 Å of amorphous Al₂O₃, of about 3.2 g/cm³. The alloy is ordered, with In and Ga in alternate planes that are normal to the interface. The channel's two faces have 13 As–Al and 4 As–H bonds, and 4 As–As between their own atoms. The film has just enough oxygen to close every shell. The learned potentials NEP89 and PET-MAD melted the film and cooled it over about 110 ps, with restraints that kept the faces' chosen bonds, the layers and a small dipole, and kept it from crystallising. It was chosen from several such quenches for a clean gap and a weak field in the channel, in r²SCAN. r²SCAN made and undid 12 defects in it, to let it settle, and relaxed its atoms and its period. A real interface has many local structures, and this is only one model. Its faces' As was allowed to bond to the film's metal but not to O, which sets a large dipole. Seven As atoms there are threefold. In HSE06 the film's bands, and probably its defects' levels with them, lie 1.7 eV lower against the channel than on a cation-terminated (001) face, and the barrier for electrons is 1.1 eV in place of 2.8. Measured barriers are nearer the latter.", "method": "Plane-wave PAW DFT in our DFT code, with waves that fade out about a cutoff of 510 eV and end at 561, the one k-point (¼, ¼, ¼) and 0.01 eV of Gaussian smearing. The meta-GGA r²SCAN and the screened hybrid HSE06 each relaxed all the atoms, at a fixed lattice. The learned potential PET-MAD, which knows no charge, relaxed 10 starts of the bare defect and 120 with the passivant, and proposed their forms. Rough neutral single points, and then the relaxed states' orbitals, suggested which charges could be stable with the Fermi level between about -1.6 and 1.4 eV on HSE06's scale below. No charge past ±4 was tried, nor past ±2 in a cell that differs from the clean one only by an O atom or an added H. r²SCAN relaxed the likeliest forms, and any that were built by rule, with the charge +1, 0 or −1 when bare and 0 with the passivant. In each charge that the passivated one held, it also relaxed any new form among the lowest two that another learned potential found from those forms and 32 or more distortions. For the passivated defect that search had two rounds, whose starts and forms are counted together, repeats included. The second had more and other distortions, and handed up to twice as many forms to r²SCAN. HSE06 relaxed the lowest of them, and further starts. Each charge's lowest state was then solved again with a free spin and a search for lower electronic states. A charge counts only if it stays at the defect, and its periodic images are removed by this study's own solution of Komsa and Pasquarello's model for layered dielectrics. The single points are only of the charges that HSE06 holds. So small a cell can't show a shallow level. A layer's band edges are calculated apart, in the same functional on a k-mesh, and lined up by the potential at its inner atoms. They are the bulk material's, and lack a thin layer's confinement, though a monolayer's are those of the lone sheet. A crystal's have r²SCAN's shift from spin–orbit coupling, which nothing else has, and a glass's lie in the tails of its bands. No energy has vibrations or temperature.", "known_errors": "Against 10 measured activation energies of H₂'s reaction with dangling bonds and of the H's loss, with zero-point terms, HSE06 was 0.35 eV off on average (16% of their size). That missed our marks, but beat predicting no change between like cases. The others' mean misses were: HISS 0.36 eV (17%), r²SCAN 0.39 eV (18%). At the Si and Ge of a channel, its barriers counted from H₂ in the gas were on average 0.33 eV too low (21%), and its energies to free an H atom 0.48 eV too high (18%). Some of the measured barriers count from H₂ dissolved in the oxide, which could move that first error by 0.1 eV (6%) either way. Those are all in Si, SiGe, SiC or SiO₂, and no other material's, passivant's or step's energy was checked. r²SCAN's anharmonic X–H stretches were on average 2.6% from 12 measured ones, some of them on free surfaces. That failed our check, as it did no better between like cases than predicting no change. Against 10 measured levels of dangling bonds at Si and SiC under SiO₂, HSE06 was 0.58 eV off on average (28% of the gap). That failed our check, as it did no better between like cases than predicting no change. On Si its +1/0 levels were on average 0.31 eV too low (28%), and its 0/−1 levels 0.13 eV too high (12%). On SiC those of a C adatom over a second-layer C, which may not be the measured centre, were 2.01 eV too high (62%). Against 46 measured levels of main-group defects in bulk crystals, placed in the middle of such stacks' channels, HSE06 gave a value for 43, and was 0.13 eV off on average (7% of the gap). That missed our marks, but beat predicting no change between like cases. Against 24 measured levels of transition metals placed likewise, HSE06 was 0.18 eV off on average (13% of the gap). That passed our check. Against 9 measured levels in insulators, which are less surely assigned, HSE06 gave a value for 7, and was 0.54 eV off on average (8% of the insulator's calculated gap), mostly too low. That missed our marks, but beat predicting no change between like cases. Against 36 measured valence offsets at insulators, HSE06 was 0.73 eV off on average (36% of their size), mostly too low. That missed our marks, but beat predicting no change between like cases. HSE06's isotropic hyperfine couplings were a median of 22% from 9 measured ones. That missed our marks, but beat predicting no change between like cases. This stack's HSE06 barrier for holes from In₀.₅Ga₀.₅As into amorphous Al₂O₃, as a mean over its interfaces, is 1.17 eV (44%) over one laboratory's measurement. This stack's HSE06 barrier for electrons from the valence edge of In₀.₅Ga₀.₅As into amorphous Al₂O₃, as a mean over its interfaces, is 1.76 eV (52%) under the median of 2 laboratories' measurements. A 4×4 k-mesh moved r²SCAN's formation energies of seven defects by up to 0.03 eV (about 1%) in a stack on Si that is 12 Å wide, and a Si vacancy's by 0.18 eV (about 5%) in one of 11 Å. The search for forms had one round unless the method says two, and it can miss a lower one, above all in a glass. After one round, a harder search put some charge over 0.1 eV lower in r²SCAN in 18 of 70 random defects, by 0.55 eV on average (19% of those formation energies) and up to 1.3. After two, a third round did so in 8 of 50 others, by 0.47 eV on average (23% of those formation energies) and up to 1.0. A state with fewer than two unpaired electrons had our DFT code's light search for lower electronic states, and its standard one lowered none of 180 such states. In 139 defects, VASP's r²SCAN levels on the same structures differed by 0.02 eV on average (0.8% of the first layer's HSE06 gap). In 73 cases drawn at random, a wider search from another seed found a passivated form over 0.1 eV lower in r²SCAN for 21, by up to 3.44 eV (74% of its binding energy). In 69 cases, VASP's r²SCAN binding energy on the same structures differed by 0.03 eV on average (0.5%).", "notes": ["The stack was built round an H atom at this site, so a larger passivant may have less room than one that was there as the insulator grew.", "In each charge the search preferred forms in which the passivant stays as a cap on that atom. One with other bonds can be lower.", "In HSE06 the passivant isn't only a cap, as it also bonds to other atoms: in charge 0, Al225. Such a charge's energies aren't those of one bond.", "Bare: At a level outside the gap of In₀.₅Ga₀.₅As, one of the two charges would in time give its carrier to those bands. It stays at the defect here, since this thin cell's gap is wider or its own atoms hold it.", "With the passivant: No other charge was run, as no form had an orbital at the defect that could take one in that range. This cell can't show a shallow level."], "conventions": "Edges, levels and orbitals count from each functional's own valence edge of In₀.₅Ga₀.₅As, where that layer comes nearest to the bare defect. A built-in field makes that edge vary with depth, which moves any energy that changes the charge. A binding energy is what it takes to remove the passivant, and a reaction energy is negative where passivation gives energy off. An energy at an edge or at mid-gap has the Fermi level there in In₀.₅Ga₀.₅As, and each defect in its lowest held charge. Atoms keep their numbers in the clean stack, added ones follow those, and z runs across the layers. Each near atom is at its periodic image nearest the defect, so a bond may cross the cell's edge. An IAO charge is an atom's charge in our DFT code's intrinsic atomic orbitals.", "band_edges_eV": {"HSE06": {"In₀.₅Ga₀.₅As": {"valence": 0.0, "conduction": 0.52}, "amorphous Al₂O₃": {"valence": -4.07, "conduction": 1.37}}, "HISS": {"In₀.₅Ga₀.₅As": {"valence": 0.0, "conduction": 0.84}, "amorphous Al₂O₃": {"valence": -4.67, "conduction": 1.84}}, "TASK": {"In₀.₅Ga₀.₅As": {"valence": 0.0, "conduction": 0.83}, "amorphous Al₂O₃": {"valence": -3.77, "conduction": 2.35}}, "r²SCAN": {"In₀.₅Ga₀.₅As": {"valence": 0.0, "conduction": 0.19}, "amorphous Al₂O₃": {"valence": -3.41, "conduction": 0.96}}, "G₀W₀ from HSE06, in the bulk crystal, on HSE06's scale, with no like correction to the defect's levels": {"known_error": "G₀W₀'s edges aren't shown to be better than the hybrids'. It has no vertex terms or vibrations, its gap of Si is 1.41 eV, or 26% over the 1.12 measured at room temperature, and a start from r²SCAN made seven crystals' gaps 6 to 15% narrower.", "In₀.₅Ga₀.₅As": {"valence": -0.53, "conduction": 0.14}}}, "binding_energy_eV": {"against a free NH₂ radical": {"with both in charge 0": {"HSE06": 2.81, "HISS": 2.84, "r²SCAN": 2.89}, "at the valence edge": {"HSE06": 2.26, "HISS": 2.16, "r²SCAN": 2.61}, "at mid-gap": {"HSE06": 2.52, "HISS": 2.58, "r²SCAN": 2.71}, "at the conduction edge": {"HSE06": 2.78, "HISS": 2.77, "r²SCAN": 2.8}}}, "reaction_energy_at_mid-gap_eV": {"exchanging atoms with N₂ molecules and H₂ molecules": {"HSE06": -1.04, "HISS": -1.23, "r²SCAN": -1.22}, "from NH₃, giving off 1/2 H₂": {"HSE06": 0.08, "HISS": 0.0, "r²SCAN": -0.23}}, "effect on the gap of In₀.₅Ga₀.₅As": {"bare, it has the charge +1 across the gap, as a fixed charge or an ionised donor; with the passivant, it is neutral across the gap": ["HSE06", "r²SCAN"], "bare, it has a deep level in the gap; with the passivant, it is neutral across the gap": ["HISS"]}, "lowest_held_charges_as_the_Fermi_level_rises_through_that_gap": {"bare": {"HSE06": ["+1"], "HISS": ["+1", "0", "−1"], "TASK": ["+1", "−1"], "r²SCAN": ["+1"]}, "passivated": {"HSE06": ["0"], "HISS": ["0"], "r²SCAN": ["0"]}}, "charge_transition_levels_eV": {"bare": {"+1/0": {"HSE06": 0.56, "HISS": 0.68, "TASK": 0.44, "r²SCAN": 0.28}, "0/−1": {"HSE06": 0.62, "HISS": 0.77, "TASK": 0.41, "r²SCAN": 0.41}}, "passivated": "No deep level was found."}, "agreement_of_the_functionals": {"spread_of_the_binding_energy_at_mid-gap": "0.19 eV, or 8% of HSE06's binding energy", "all_give_the_reaction_with_the_elements_one_sign": true, "all_give_one_effect_on_the_gap": false}, "bare_at_mid-gap_in_HSE06": [{"charge": "+1", "net_spin_moment_mu_B": 0, "atoms": [{"atom": "As101", "bonds_angstrom": {"Al236": 2.502, "Ga94": 2.529, "As98": 2.541, "In93": 2.727}, "bond_angles_degrees": [100.6, 106.5, 107.2, 109.4, 110.6, 121.7], "iao_charge": -0.1, "iao_charge_in_the_clean_stack": -0.12}, {"atom": "Al184", "bonds_angstrom": {"O215": 1.718, "O187": 1.739, "O172": 1.779, "O221": 1.833}, "bond_angles_degrees": [86.6, 90.8, 97.4, 110.4, 128.7, 131.5], "iao_charge": 1.37, "iao_charge_in_the_clean_stack": 1.35}, {"atom": "O214", "bonds_angstrom": {"Al179": 1.794, "Al135": 1.822, "Al113": 1.928}, "bond_angles_degrees": [103.3, 114.1, 121.2], "iao_charge": -0.89, "iao_charge_in_the_clean_stack": -0.86}], "new_bonds_angstrom": {"As98–As101": 2.54}, "broken_bonds_angstrom": {"Al184–O214": 2.52}, "largest_move_of_a_host_atom_angstrom": {"within 5 Å": 0.9, "beyond": 0.21}, "included_correction_for_periodic_images_eV": 0.05}], "passivated_in_HSE06": [{"charge": "0", "net_spin_moment_mu_B": 0, "atoms": [{"atom": "N248", "bonds_angstrom": {"H250": 1.018, "H249": 1.02, "Al225": 2.029, "As101": 2.046}, "bond_angles_degrees": [102.6, 103.6, 107.8, 111.0, 111.2, 119.2], "iao_charge": -0.73}, {"atom": "H249", "bonds_angstrom": {"N248": 1.02}, "iao_charge": 0.3}, {"atom": "H250", "bonds_angstrom": {"N248": 1.018}, "iao_charge": 0.3}, {"atom": "As101", "bonds_angstrom": {"N248": 2.046, "Al236": 2.52, "Ga94": 2.535, "In93": 2.766}, "bond_angles_degrees": [84.6, 91.3, 104.8, 110.4, 110.9, 138.3], "iao_charge": 0.13, "iao_charge_in_the_clean_stack": -0.12}, {"atom": "Al155", "bonds_angstrom": {"O226": 1.798, "O243": 1.828, "O174": 1.835, "O247": 1.918, "O139": 1.976}, "iao_charge": 1.34, "iao_charge_in_the_clean_stack": 1.34}, {"atom": "O164", "bonds_angstrom": {"Al192": 1.679, "Al235": 1.691}, "bond_angles_degrees": [122.4], "iao_charge": -0.95, "iao_charge_in_the_clean_stack": -0.92}, {"atom": "Al184", "bonds_angstrom": {"O215": 1.72, "O187": 1.763, "O172": 1.776, "O221": 1.803}, "bond_angles_degrees": [89.4, 90.2, 98.5, 115.0, 125.5, 130.9], "iao_charge": 1.39, "iao_charge_in_the_clean_stack": 1.35}, {"atom": "O214", "bonds_angstrom": {"Al179": 1.779, "Al135": 1.838, "Al113": 1.871}, "bond_angles_degrees": [103.8, 116.8, 123.9], "iao_charge": -0.9, "iao_charge_in_the_clean_stack": -0.86}], "new_bonds_angstrom": {"As101–N248": 2.05, "O110–Al122": 2.26, "O139–Al158": 2.23, "Al155–O247": 1.92, "Al166–O209": 2.02, "O219–Al236": 2.28, "Al225–N248": 2.03, "N248–H249": 1.02, "N248–H250": 1.02}, "broken_bonds_angstrom": {"Al155–O164": 3.25, "Al184–O214": 2.8}, "largest_move_of_a_host_atom_angstrom": {"within 5 Å": 1.0, "beyond": 0.52}, "included_correction_for_periodic_images_eV": -0.01, "near_atoms_angstrom": {"N248": [0.14, -0.28, 0.35], "H249": [-0.2, -0.98, -0.3], "H250": [1.08, -0.08, 0.02], "As101": [-1.02, 1.35, -0.08], "Al225": [0.17, -1.01, 2.25], "O220": [-0.98, 0.22, 2.95], "Al236": [-0.76, 1.88, 2.37], "O247": [1.74, -0.2, 2.6], "In93": [-2.67, -0.18, -1.69], "O145": [-1.31, -2.05, 2.06], "Ga94": [0.46, 2.84, -1.49], "As104": [2.41, -2.28, -0.23], "As87": [-0.82, -1.45, -3.15], "O116": [0.92, 2.48, 2.4], "Ga96": [0.55, -3.03, -1.83], "As86": [1.89, 1.32, -2.89], "Al223": [2.35, 1.39, 2.55], "Al117": [-2.49, -0.84, 2.68], "In89": [3.6, -0.26, -1.55], "As103": [-1.64, -3.77, -0.58], "As100": [-3.57, -2.17, -0.26], "O243": [0.69, -1.89, 3.85], "O148": [-2.21, 2.86, 2.72], "Al155": [1.52, -0.39, 4.5], "As98": [-3.59, 3.55, -0.38], "O139": [2.22, 1.45, 4.33], "Al179": [-3.79, 1.99, 2.78], "Al113": [5.21, 1.17, 1.86], "O226": [0.33, -0.02, 5.79], "O174": [3.07, -0.7, 5.43], "O214": [-5.43, 2.51, 2.33], "O172": [-3.93, 2.75, 4.47], "Al135": [-5.14, 4.03, 1.34], "Al235": [-0.36, -1.35, 6.83], "O164": [0.86, -2.52, 6.87], "O187": [4.88, 2.54, 5.5], "Al192": [0.54, -4.15, 6.63], "Al184": [-5.51, 3.38, 4.99], "O215": [5.63, 4.84, 4.46], "O221": [-4.94, 3.39, 6.71]}}], "hydrogen's_vibrations_in_r²SCAN": {"charge": "0", "stretches_with_only_that_bond's_atoms_moving_per_cm": [{"bond": "N248–H250", "length_angstrom": 1.021, "with_H": {"harmonic": 3390, "anharmonic_fundamental": 3212}, "with_D": {"harmonic": 2477, "anharmonic_fundamental": 2382}}]}, "higher_forms_with_the_passivant": {"charge 0": {"r²SCAN": [{"eV_higher": 0.45, "net_spin_moment_mu_B": 0, "new_bonds_angstrom": {"As101–N248": 2.1, "O110–Al122": 2.16, "O139–Al158": 2.0, "Al155–O247": 1.9, "Al166–O209": 2.02, "O219–Al236": 2.19, "Al223–N248": 1.95, "N248–H249": 1.02, "N248–H250": 1.02}, "broken_bonds_angstrom": {"O139–Al223": 2.54, "Al155–O164": 3.4, "Al184–O214": 2.8}}, {"eV_higher": 1.14, "net_spin_moment_mu_B": 0, "new_bonds_angstrom": {"As101–N248": 1.9, "N248–H249": 1.02, "N248–H250": 1.02}}]}}, "run_times": ["r²SCAN relaxation in our DFT code, 8 runs (246 to 247 atoms): 162 to 549 s each on 16 vCPUs (AMD EPYC, Intel Xeon).", "search of the defect's forms with the learned potential PET-MAD, 3 runs (246 to 249 atoms): 183 to 600 s each on 16 vCPUs (AMD EPYC, Intel Xeon).", "r²SCAN single point with a search for lower states in our DFT code, 4 runs (246 to 247 atoms): 108 to 257 s each on 32 vCPUs (AMD EPYC).", "r²SCAN rough single points on the proposed forms in our DFT code, 5 runs (246 to 249 atoms): 126 to 280 s each on 16 vCPUs (AMD EPYC 9755, Intel Xeon).", "HSE06 relaxation in our DFT code (247 atoms): 280 s on 32 vCPUs (AMD EPYC).", "HSE06 single point with a search for lower states in our DFT code, 4 runs (246 to 247 atoms): 51 to 57 s each on one H200.", "HSE06 relaxation in our DFT code, 4 runs (246 atoms): 18 to 58 s each on one H200.", "HISS single point with a search for lower states in our DFT code, 4 runs (246 to 247 atoms): 69 to 85 s each on one H200.", "TASK single point with a search for lower states in our DFT code, 4 runs (246 to 247 atoms): 102 to 497 s each on 32 vCPUs (AMD EPYC, Intel Xeon).", "r²SCAN relaxation in our DFT code, 8 runs (247 to 249 atoms): 16 to 23 s each on one H100.", "relaxations with a learned potential, and not DFT, 2 runs (249 atoms): 9 to 10 s each on one shared H100.", "r²SCAN single point with a search for lower states in our DFT code (249 atoms): 15 s on one H100.", "HSE06 relaxation in our DFT code, 2 runs (249 atoms): 25 s each on one H100.", "HSE06 single point with a search for lower states in our DFT code (249 atoms): 56 s on one H100.", "HISS single point with a search for lower states in our DFT code (249 atoms): 74 s on one H100.", "r²SCAN displacements of hydrogen in our DFT code (249 atoms): 691 s on 16 vCPUs (AMD EPYC 9755)."]}